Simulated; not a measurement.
{"title": "Diffusion of Pt through hexagonal MoC, by C vacancies", "series": ["Guests in hexagonal MoC, on the C site", "Pt in conducting carbides, on a non-metal's site"], "method": "Plane-wave PAW DFT in our DFT code, in a neutral periodic cell of the ideal crystal, of fixed size, at 0 K, with no zero-point energy or spin–orbit coupling. The learned potential PET-OMat-S 1.0 proposed starting structures, and gives none of the values. r²SCAN relaxed them with quicker settings: a 2×2×2 k-mesh, a smearing of 0.2 eV, coarser grids, larger cores for a host's late metals, and plane waves that fade out around 390 eV. r²SCAN's energies are single points at those structures, on a 6×6×6 mesh (interpolated from a coarser one) with that cutoff at 570 eV and a search for lower electronic and magnetic states, and are extrapolated from a smearing of 0.1 eV to none. PBEsol, RPBE and optB86b-vdW gave single points on the coarse mesh, with spin only where r²SCAN has moments and with those structures stretched to each one's own lattice, and take r²SCAN's correction for the mesh.", "search": "The potential found 13 forms and tried 90 paths between them. r²SCAN then made 16 relaxations, screened the saddles that could matter by single points, and made 9 climbing-image elastic bands, from bent starts. No saddle's vibrations were calculated. The search allows one vacancy, within 5.1 Å of the guest, and at most one host atom on a wrong site, so it leaves out clusters of vacancies. This is diffusion through the perfect lattice, while in a real film grain boundaries are often much faster.", "definitions": "The migration barrier is the highest saddle of the lowest path found on which the guest can travel without end, over the defect's lowest form. The pair has to travel as a whole, so the vacancy must also get round the guest, or leave it and come back. A binding energy is positive where the two attract. The activation energies are the highest saddle over the lone guest on its site, with and without the cost of making the vacancy, and hold at low temperature while few guests are paired. But where a vacancy costs less than the binding energy, most guests on these sites are paired in equilibrium, so the one with equilibrium vacancies counts from the pair, and equals the migration barrier. Clusters aren't allowed for. A guest that prefers another sort of site has to pay that difference too. A removed host atom goes to a reservoir at either of two limits. Each is where the host meets that pure element (body-centred cubic Mo; diamond) or, if that comes first, where the other element's vacancies cost nothing. Each method has its own limits, which are named as in r²SCAN. These are outer bounds, which ignore antisites, the host's other compounds and any that the guest would form. A relaxation volume is by how much the defect would swell the crystal at a fixed shape (which the bulk modulus also assumes), and directions are on the conventional cell's three axes.", "known_errors": "Against measurements, the main method's activation energies with equilibrium vacancies, taken at a pure element's chemical potential or midway between the two and not at these records' narrower limits, were 51% off on average (2.25 eV, and at worst 101% too high, for Mo in MoSi₂) for 10 cases in TiC, ZrC, NbC, NiAl, MoSi₂, TiSi₂, CoSi₂ and TiN, and 9 were too high. That misses our mark for the values. The other functionals erred alike. The cell's size and the search's limits explain a part. The rest, which wasn't tested, is probably that real samples are off stoichiometry, and diffuse by clusters of defects or along boundaries. So diffusion in a real film may be many decades faster. The barrier wasn't checked apart from the other terms. In tests, a final mesh 1.6 times as dense moved 9 barriers by 0.01 eV on average (0.4% of their size, and 0.03 eV at most), and 21 vacancies' formation energies by 0.03 eV on average (1.4% of their size, and 0.13 eV at most). Cells of twice the size moved 14 barriers by 0.09 eV on average (3.0% of their size, and 0.39 eV at most), and 12 vacancies' formation energies by 0.07 eV on average (2.3% of their size, and 0.29 eV at most). VASP in our DFT code's place moved 7 barriers by 0.01 eV on average (0.3% of their size, and 0.02 eV at most), and 4 vacancies' formation energies by 0.01 eV on average (0.3% of their size, and 0.02 eV at most). The search can miss a lower path or form. Of 53 routes that a test searched again, twice as hard and with other potentials, 4 ended with a saddle or a resting form over 0.1 eV lower, and 2 with one that much higher, by up to 23% of the barrier. Binding energies are less sure in proportion. The denser mesh moved 7 of them by 0.03 eV on average (9% of their size, and 0.06 eV at most), and the larger cells moved 10 by 0.04 eV (10%, and 0.14 eV at most).", "doubts": ["Some of these results are doubtful; see the notes after them."], "host": {"name": "hexagonal MoC", "structure": "WC type", "space_group": "P-6m2 (187)", "r²SCAN lattice constants, Å": [2.912, 2.912, 2.817], "r²SCAN bulk modulus, GPa": 365, "supercell": "128 sites, at least 11.27 Å from their images", "formation energy, eV per atom": {"r²SCAN": -0.21, "PBEsol": -0.22, "RPBE": -0.18, "optB86b-vdW": -0.22}, "r²SCAN mean Bader charges, e": {"Mo": 1.34, "C": -1.34}, "r²SCAN chemical potentials, in eV from the pure elements'": {"Mo-rich": {"Mo": 0.0, "C": -0.43}, "C-rich": {"Mo": -0.43, "C": 0.0}}}, "values": {"migration barrier, eV": {"r²SCAN": 3.27, "PBEsol": 3.19, "RPBE": 2.98, "optB86b-vdW": 3.18}, "vacancy's formation energy, eV": {"against pure C": {"r²SCAN": 2.1, "PBEsol": 2.12, "RPBE": 1.87, "optB86b-vdW": 2.12}, "Mo-rich": {"r²SCAN": 1.68, "PBEsol": 1.67, "RPBE": 1.5, "optB86b-vdW": 1.67}, "C-rich": {"r²SCAN": 2.1, "PBEsol": 2.12, "RPBE": 1.87, "optB86b-vdW": 2.12}}, "activation energy with equilibrium vacancies, eV": {"Mo-rich": {"r²SCAN": 3.9, "PBEsol": 3.79, "RPBE": 3.5, "optB86b-vdW": 3.78}, "C-rich": {"r²SCAN": 4.33, "PBEsol": 4.24, "RPBE": 3.87, "optB86b-vdW": 4.23}}, "binding energy of the lowest pair, eV": {"r²SCAN": 1.05, "PBEsol": 1.07, "RPBE": 0.98, "optB86b-vdW": 1.06}, "activation energy at a fixed concentration of vacancies, eV": {"r²SCAN": 2.23, "PBEsol": 2.12, "RPBE": 2.0, "optB86b-vdW": 2.12}, "r²SCAN binding energy of a pair 5.04 Å apart, partly with the quicker settings, eV": 0.12, "the path's highest hop that moves the guest": {"in which": "the guest moves 2.68 Å", "its top over the lowest pair, eV": {"r²SCAN": 1.67, "PBEsol": 1.74, "RPBE": 1.57, "optB86b-vdW": 1.72}}, "directions": "That barrier is for travel within the (0 0 1) plane or any equivalent. A vacancy that goes further than 5.1 Å from the guest wasn't tried, and might open more directions at that barrier.", "migration barrier in all three dimensions (an upper bound), eV": {"r²SCAN": 4.37, "PBEsol": 4.47, "RPBE": 4.04, "optB86b-vdW": 4.35}, "agreement": "r²SCAN, PBEsol, RPBE and optB86b-vdW put the migration barrier from 2.98 to 3.27 eV, a spread of 9% of r²SCAN's value."}, "rates": {"about": "Each is log₁₀ of a rate in s⁻¹, as ν exp(−E/kT) with that functional's energy. ν is 11 THz, the frequency in a sine-shaped well of the limiting hop's r²SCAN height, length and mass. That leaves out the entropy and the number of equivalent hops, which can add two or more decades, and an error of 0.1 eV is 0.75 decades at 400 °C.", "one pair's passages over the highest saddle": {"100 °C": {"r²SCAN": -31.2, "PBEsol": -30.0, "RPBE": -27.2, "optB86b-vdW": -29.9}, "400 °C": {"r²SCAN": -11.5, "PBEsol": -10.8, "RPBE": -9.3, "optB86b-vdW": -10.8}, "800 °C": {"r²SCAN": -2.3, "PBEsol": -1.9, "RPBE": -1.0, "optB86b-vdW": -1.9}}}, "the lowest form, in r²SCAN": {"form": "The guest lies off the sites, 0.76 Å from the nearest. Empty or shared sites: C (0.8 Å from the guest), Mo (1.4 Å from the guest), C (3.4 Å from the guest). An atom of Mo (2.4 Å from the guest) lies off the sites, 2.08 Å from an atom of C.", "guest's nearest atoms' distances, Å": {"C": [2.4, 2.52, 2.57, 3.03, 3.06], "Mo": [2.4, 2.41, 2.42, 2.43, 2.79, 2.79]}, "guest's Bader charge, e": -0.75, "guest's Bader volume, Å³": 16.5, "guest's moment, μB": 0.0, "relaxation volume, Å³": 12.9, "atoms around the guest (x y z from it, Å)": "C 0.02 0.60 -2.32; Mo 0.02 -1.24 2.05; Mo -1.57 1.54 -0.99; Mo 0.35 -1.82 -1.55; Mo 1.59 1.54 -0.99; C -1.46 -1.99 0.53; C 1.52 -2.01 0.51; Mo -1.47 1.40 1.91; Mo 1.48 1.40 1.91; C -2.92 0.59 0.50; C 2.95 0.59 0.51; Mo -2.88 -1.10 -0.90; Mo 2.95 -1.09 -0.85; C 0.00 0.55 3.29; C -1.45 3.08 0.50; C -1.55 -1.96 -2.40; C 1.48 3.09 0.49"}, "the highest saddle, in r²SCAN": {"on a hop in which": "an atom of C moves 2.97 Å", "that atom's nearest atoms' distances, Å": {"Mo": [2.05, 2.08, 2.3, 2.31, 2.43, 2.45], "Pt": [2.12]}, "guest's nearest atoms' distances, Å": {"C": [2.12, 2.34], "Mo": [2.28, 2.38, 2.42, 2.51, 2.58, 2.62]}, "guest's Bader charge, e": -0.61, "guest's Bader volume, Å³": 15.0, "guest's moment, μB": 0.0, "relaxation volume, Å³": 16.7, "atoms around the guest (x y z from it, Å)": "C 1.72 -1.17 0.41; Mo -1.77 0.91 -1.13; C 0.12 -0.17 -2.33; Mo 2.00 0.80 -1.01; Mo 0.19 -2.19 -1.00; Mo -1.47 0.76 1.88; Mo 1.58 0.73 1.90; Mo 0.08 -1.82 1.88; C -1.42 2.45 0.47; C 1.61 2.39 0.47; C -2.91 -0.13 0.46; C -1.34 -2.69 0.45; C 0.07 -0.12 3.25; Mo 0.11 3.20 -0.96; Mo -2.81 -1.83 -0.97"}, "path": {"about": "Energies here are r²SCAN's with the quicker settings, over form A, which is the lowest with the final ones. These hops can be repeated without end, and each round advances the guest by 2.52 Å along [2 1 0] on average.", "forms": {"A": {"energy, eV": 0.0, "form": "The guest lies off the sites, 0.76 Å from the nearest. Empty or shared sites: C (0.8 Å from the guest), Mo (1.4 Å from the guest), C (3.4 Å from the guest). An atom of Mo (2.4 Å from the guest) lies off the sites, 2.08 Å from an atom of C."}, "B": {"energy, eV": 0.77, "form": "The guest is on a site of C, 0.13 Å from its centre. Empty site: C (2.8 Å from the guest)."}, "C": {"energy, eV": 2.05, "form": "The guest is on a site of C, 0.31 Å from its centre. Empty or shared sites: C (2.6 Å from the guest), C (2.6 Å from the guest). An atom of C (3.2 Å from the guest) lies off the sites, 1.52 Å from an atom of C."}, "D": {"energy, eV": 0.66, "form": "The guest is on a site of C, 0.39 Å from its centre. Empty site: C (2.8 Å from the guest)."}}, "hops": [{"from": "B", "to": "C", "in which": "an atom of C moves 1.68 Å", "top, eV": 2.65}, {"from": "C", "to": "B", "in which": "an atom of C moves 1.68 Å", "top, eV": 2.65}, {"from": "B", "to": "B", "in which": "the guest moves 2.68 Å", "top, eV": 1.61}, {"from": "D", "to": "D", "in which": "an atom of C moves 2.97 Å", "top, eV": 3.25}]}, "notes_on_the_results": {"doubts": ["A host atom's hop limits the path, and atoms can take wrong sites well under its top. Cycles with two host atoms on wrong sites weren't tried, so the barrier is an upper bound.", "The host's atoms are arranged otherwise in the lowest pair than round the lone vacancy. The other methods take r²SCAN's choice for each, which may itself make their binding energies differ."]}, "run_times": ["r²SCAN relaxation of the perfect supercell, in our DFT code (128 atoms): 54 s on 16 vCPUs (AMD EPYC).", "r²SCAN single points at the full cutoff, on the fine mesh with a search for lower electronic states, and on the coarse mesh, in our DFT code, 7 runs (127 to 128 atoms): 33 to 59 s each on one H100.", "single points in PBEsol, RPBE, optB86b-vdW, in our DFT code, 4 runs (127 to 128 atoms): 10 to 25 s each on one H100.", "relaxations of a reference crystal or molecule in each functional, in our DFT code, 8 runs (1 to 8 atoms): 9 to 29 s each on 8 vCPUs (AMD EPYC, AMD EPYC 9755, Intel Xeon, Intel Xeon 6975P-C).", "a search for forms and paths with the learned potential PET-OMat-S 1.0, which only proposes structures (127 atoms): 854 s on 8 vCPUs (AMD EPYC).", "a stretch of the search for the lowest path, which is many r²SCAN relaxations and elastic bands, in our DFT code (127 atoms): 258 s on one H100.", "a search for single sites' forms with the learned potential PET-OMat-S 1.0, which only proposes structures, 2 runs (127 to 128 atoms): 80 to 516 s each on 4 vCPUs (AMD EPYC).", "r²SCAN relaxations of one site, in our DFT code, 2 runs (127 to 128 atoms): 56 to 148 s each on 8 vCPUs (AMD EPYC, AMD EPYC 9755)."]}